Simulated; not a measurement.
{"material": "amorphous Sr₀.₈Al₀.₂O₁.₁ on GaN", "family": "amorphous insulators on GaN and silicon carbide", "design": {"channel": "GaN", "host": "Sr", "guest": "Al", "share": 0.2, "nitrogen": 0}, "what": "one periodic stack of amorphous Sr₀.₈Al₀.₂O₁.₁ and GaN(0001), with two interfaces", "formula": "Al10Ga120Sr40H18N120O64", "method": "Quenched from the melt with the learned potential PET-MAD, and partly relaxed in r²SCAN with the channel's inner planes held. The barriers use this stack's line-up, HSE06 edges for the channel, and dielectric-dependent PBE0 edges for the vibrating glass. The channel is two mirrored halves, whose backs are capped with hydrogen and face each other across a gap.", "check_against_measurements": {"summary": "Barriers for holes were compared with 18 photoemission values from three groups, mostly of simple oxides on GaN. A change of insulator within one group's values was 0.63 eV off, against 1.03 eV for predicting no change, but among the metal oxides alone it was hardly better than predicting no change. Barriers for electrons failed the same check (1.6 eV off, no better than no change), and oxynitrides, the interface's own dipole and the other properties are unchecked.", "properties": {"barrier for holes": {"bar": "missed, with an error in a change of 0.63 eV, where 0.5 was allowed and predicting no change gives 1.03", "least_change_taken_as_resolved": "0.65 eV"}}, "failed": {"barrier for electrons": "an error in a change of 1.63 eV, against a bar of 0.50 and 1.60 for predicting no change"}}, "known_limit": "Against 12 measured cases on GaN and SiC, ten of this method's conduction edges were within about 0.8 eV, as often high as low. MgO's was about 3 eV too low, and that of an oxide of Al and Ti 1.5 eV too high. So a change in the barrier for electrons between insulators was no better than predicting none.", "caveats": ["By our own rule, a cell is partly crystallised if its cations' strongest Bragg peak is over half a perfect crystal's. Glassy ones have 0.15 to 0.4 of it, and some lie between.", "The hybrid's gaps of these glasses can miss those of real films by about 2 eV either way. Silica's is 9.9 eV against a measured 8.9 (Afanas'ev and Stesmans, 2000), and MgO's barriers on GaN are 2.3 eV for holes and 0.1 for electrons, against a measured 1.2 and 2.8 (Supardan and colleagues, 2019)."], "quench_ps": 13.8, "partly_crystallised": false, "strongest_bragg_peak_of_the_cations": 0.216, "barriers_ev": {"electrons": 2.062, "holes": -0.244}, "r2scan_gap_at_one_k_point_ev": 1.216, "largest_force_left_ev_angstrom": 0.359, "structure_from_learned_potential": {"lattice_angstrom": [[9.567, 5.524, 0.0], [-9.567, 5.524, 0.0], [0.0, 0.0, 51.01]], "sites_fractional": [["Ga", 0.0033, 0.4982, 0.5514], ["Ga", 0.165, 0.8328, 0.554], ["Ga", 0.9976, 0.9983, 0.5493], ["Ga", 0.1708, 0.3364, 0.5408], ["Ga", 0.34, 0.6777, 0.5536], ["Ga", 0.3279, 0.1642, 0.5491], ["Ga", 0.5043, 0.493, 0.5522], ["Ga", 0.6688, 0.8306, 0.5512], ["Ga", 0.4973, 0.9986, 0.5414], ["Ga", 0.6568, 0.322, 0.5503], ["Ga", 0.8347, 0.6687, 0.5513], ["Ga", 0.8274, 0.1592, 0.5507], ["N", 0.1696, 0.6675, 0.539], ["N", 0.3292, 0.9976, 0.5372], ["N", 0.1631, 0.1647, 0.5359], ["N", 0.3398, 0.506, 0.5395], ["N", 0.5049, 0.8342, 0.5369], ["N", 0.4963, 0.3287, 0.5365], ["N", 0.6643, 0.6623, 0.5382], ["N", 0.8305, 0.9966, 0.5368], ["N", 0.6666, 0.1649, 0.536], ["N", 0.8301, 0.495, 0.5398], ["N", 0.0018, 0.8325, 0.5377], ["N", 0.998, 0.329, 0.5373], ["Ga", 0.1674, 0.6676, 0.5005], ["Ga", 0.3298, 0.9989, 0.4984], ["Ga", 0.1657, 0.1638, 0.4976], ["Ga", 0.338, 0.5045, 0.4991], ["Ga", 0.5012, 0.8311, 0.4984], ["Ga", 0.5, 0.3334, 0.499], ["Ga", 0.6671, 0.6663, 0.4998], ["Ga", 0.8326, 0.9992, 0.4992], ["Ga", 0.6687, 0.1687, 0.4979], ["Ga", 0.833, 0.5001, 0.5003], ["Ga", 0.0003, 0.8324, 0.4997], ["Ga", 0.9971, 0.333, 0.4984], ["N", 0.0, 0.5, 0.4866], ["N", 0.1667, 0.8333, 0.4866], ["N", 0.0, 0.0, 0.4866], ["N", 0.1667, 0.3333, 0.4866], ["N", 0.3333, 0.6667, 0.4866], ["N", 0.3333, 0.1667, 0.4866], ["N", 0.5, 0.5, 0.4866], ["N", 0.6667, 0.8333, 0.4866], ["N", 0.5, 0.0, 0.4866], ["N", 0.6667, 0.3333, 0.4866], ["N", 0.8333, 0.6667, 0.4866], ["N", 0.8333, 0.1667, 0.4866], ["Ga", 0.0, 0.5, 0.4482], ["Ga", 0.1667, 0.8333, 0.4482], ["Ga", 0.0, 0.0, 0.4482], ["Ga", 0.1667, 0.3333, 0.4482], ["Ga", 0.3333, 0.6667, 0.4482], ["Ga", 0.3333, 0.1667, 0.4482], ["Ga", 0.5, 0.5, 0.4482], ["Ga", 0.6667, 0.8333, 0.4482], ["Ga", 0.5, 0.0, 0.4482], ["Ga", 0.6667, 0.3333, 0.4482], ["Ga", 0.8333, 0.6667, 0.4482], ["Ga", 0.8333, 0.1667, 0.4482], ["N", 0.1667, 0.6667, 0.4357], ["N", 0.3333, 1.0, 0.4357], ["N", 0.1667, 0.1667, 0.4357], ["N", 0.3333, 0.5, 0.4357], ["N", 0.5, 0.8333, 0.4357], ["N", 0.5, 0.3333, 0.4357], ["N", 0.6667, 0.6667, 0.4357], ["N", 0.8333, 1.0, 0.4357], ["N", 0.6667, 0.1667, 0.4357], ["N", 0.8333, 0.5, 0.4357], ["N", 0.0, 0.8333, 0.4357], ["N", 1.0, 0.3333, 0.4357], ["Ga", 0.1667, 0.6667, 0.3973], ["Ga", 0.3333, 1.0, 0.3973], ["Ga", 0.1667, 0.1667, 0.3973], ["Ga", 0.3333, 0.5, 0.3973], ["Ga", 0.5, 0.8333, 0.3973], ["Ga", 0.5, 0.3333, 0.3973], ["Ga", 0.6667, 0.6667, 0.3973], ["Ga", 0.8333, 1.0, 0.3973], ["Ga", 0.6667, 0.1667, 0.3973], ["Ga", 0.8333, 0.5, 0.3973], ["Ga", 0.0, 0.8333, 0.3973], ["Ga", 1.0, 0.3333, 0.3973], ["N", 0.0, 0.5, 0.3848], ["N", 0.1667, 0.8333, 0.3848], ["N", 0.0, 0.0, 0.3848], ["N", 0.1667, 0.3333, 0.3848], ["N", 0.3333, 0.6667, 0.3848], ["N", 0.3333, 0.1667, 0.3848], ["N", 0.5, 0.5, 0.3848], ["N", 0.6667, 0.8333, 0.3848], ["N", 0.5, 0.0, 0.3848], ["N", 0.6667, 0.3333, 0.3848], ["N", 0.8333, 0.6667, 0.3848], ["N", 0.8333, 0.1667, 0.3848], ["Ga", 0.0, 0.5, 0.3464], ["Ga", 0.1667, 0.8333, 0.3464], ["Ga", 0.0, 0.0, 0.3464], ["Ga", 0.1667, 0.3333, 0.3464], ["Ga", 0.3333, 0.6667, 0.3464], ["Ga", 0.3333, 0.1667, 0.3464], ["Ga", 0.5, 0.5, 0.3464], ["Ga", 0.6667, 0.8333, 0.3464], ["Ga", 0.5, 0.0, 0.3464], ["Ga", 0.6667, 0.3333, 0.3464], ["Ga", 0.8333, 0.6667, 0.3464], ["Ga", 0.8333, 0.1667, 0.3464], ["N", 0.1667, 0.6667, 0.3338], ["N", 0.3333, 1.0, 0.3338], ["N", 0.1667, 0.1667, 0.3338], ["N", 0.3333, 0.5, 0.3338], ["N", 0.5, 0.8333, 0.3338], ["N", 0.5, 0.3333, 0.3338], ["N", 0.6667, 0.6667, 0.3338], ["N", 0.8333, 1.0, 0.3338], ["N", 0.6667, 0.1667, 0.3338], ["N", 0.8333, 0.5, 0.3338], ["N", 0.0, 0.8333, 0.3338], ["N", 1.0, 0.3333, 0.3338], ["H", 0.3333, 1.0, 0.3138], ["H", 0.1667, 0.1667, 0.3138], ["H", 0.3333, 0.5, 0.3138], ["H", 0.5, 0.8333, 0.3138], ["H", 0.6667, 0.6667, 0.3138], ["H", 0.6667, 0.1667, 0.3138], ["H", 0.8333, 0.5, 0.3138], ["H", 0.0, 0.8333, 0.3138], ["H", 1.0, 0.3333, 0.3138], ["Ga", 0.0237, 0.497, 0.0022], ["Ga", 0.1715, 0.8375, 0.9999], ["Ga", 0.9867, 0.9919, 0.9963], ["Ga", 0.1625, 0.3444, 0.0023], ["Ga", 0.3405, 0.6596, 0.0007], ["Ga", 0.3328, 0.1706, 0.9977], ["Ga", 0.5062, 0.522, 0.0006], ["Ga", 0.6515, 0.8208, 0.0028], ["Ga", 0.4983, 0.0014, 0.0005], ["Ga", 0.6706, 0.337, 0.0057], ["Ga", 0.8434, 0.6658, 0.9967], ["Ga", 0.8261, 0.1693, 0.9985], ["N", 0.1768, 0.6731, 0.013], ["N", 0.3343, 0.0075, 0.013], ["N", 0.1611, 0.1691, 0.009], ["N", 0.3336, 0.4951, 0.0147], ["N", 0.4947, 0.8353, 0.0139], ["N", 0.5033, 0.345, 0.0098], ["N", 0.6804, 0.6694, 0.0133], ["N", 0.8217, 0.9969, 0.011], ["N", 0.6616, 0.1668, 0.0136], ["N", 0.8468, 0.4994, 0.0111], ["N", 0.0022, 0.8346, 0.0113], ["N", 0.9929, 0.3231, 0.0154], ["Ga", 0.1687, 0.6688, 0.0513], ["Ga", 0.3333, 0.0007, 0.0507], ["Ga", 0.1651, 0.1659, 0.0496], ["Ga", 0.3332, 0.4995, 0.0524], ["Ga", 0.4991, 0.8339, 0.0518], ["Ga", 0.4982, 0.3341, 0.0508], ["Ga", 0.6694, 0.6671, 0.0514], ["Ga", 0.8329, 0.0004, 0.05], ["Ga", 0.6665, 0.165, 0.0517], ["Ga", 0.8368, 0.5023, 0.0509], ["Ga", 0.0002, 0.8339, 0.0499], ["Ga", 0.9986, 0.3315, 0.0525], ["N", 0.0, 0.5, 0.0635], ["N", 0.1667, 0.8333, 0.0635], ["N", 0.0, 0.0, 0.0635], ["N", 0.1667, 0.3333, 0.0635], ["N", 0.3333, 0.6667, 0.0635], ["N", 0.3333, 0.1667, 0.0635], ["N", 0.5, 0.5, 0.0635], ["N", 0.6667, 0.8333, 0.0635], ["N", 0.5, 0.0, 0.0635], ["N", 0.6667, 0.3333, 0.0635], ["N", 0.8333, 0.6667, 0.0635], ["N", 0.8333, 0.1667, 0.0635], ["Ga", 0.0, 0.5, 0.1018], ["Ga", 0.1667, 0.8333, 0.1018], ["Ga", 0.0, 0.0, 0.1018], ["Ga", 0.1667, 0.3333, 0.1018], ["Ga", 0.3333, 0.6667, 0.1018], ["Ga", 0.3333, 0.1667, 0.1018], ["Ga", 0.5, 0.5, 0.1018], ["Ga", 0.6667, 0.8333, 0.1018], ["Ga", 0.5, 0.0, 0.1018], ["Ga", 0.6667, 0.3333, 0.1018], ["Ga", 0.8333, 0.6667, 0.1018], ["Ga", 0.8333, 0.1667, 0.1018], ["N", 0.1667, 0.6667, 0.1144], ["N", 0.3333, 1.0, 0.1144], ["N", 0.1667, 0.1667, 0.1144], ["N", 0.3333, 0.5, 0.1144], ["N", 0.5, 0.8333, 0.1144], ["N", 0.5, 0.3333, 0.1144], ["N", 0.6667, 0.6667, 0.1144], ["N", 0.8333, 1.0, 0.1144], ["N", 0.6667, 0.1667, 0.1144], ["N", 0.8333, 0.5, 0.1144], ["N", 0.0, 0.8333, 0.1144], ["N", 1.0, 0.3333, 0.1144], ["Ga", 0.1667, 0.6667, 0.1527], ["Ga", 0.3333, 1.0, 0.1527], ["Ga", 0.1667, 0.1667, 0.1527], ["Ga", 0.3333, 0.5, 0.1527], ["Ga", 0.5, 0.8333, 0.1527], ["Ga", 0.5, 0.3333, 0.1527], ["Ga", 0.6667, 0.6667, 0.1527], ["Ga", 0.8333, 1.0, 0.1527], ["Ga", 0.6667, 0.1667, 0.1527], ["Ga", 0.8333, 0.5, 0.1527], ["Ga", 0.0, 0.8333, 0.1527], ["Ga", 1.0, 0.3333, 0.1527], ["N", 0.0, 0.5, 0.1653], ["N", 0.1667, 0.8333, 0.1653], ["N", 0.0, 0.0, 0.1653], ["N", 0.1667, 0.3333, 0.1653], ["N", 0.3333, 0.6667, 0.1653], ["N", 0.3333, 0.1667, 0.1653], ["N", 0.5, 0.5, 0.1653], ["N", 0.6667, 0.8333, 0.1653], ["N", 0.5, 0.0, 0.1653], ["N", 0.6667, 0.3333, 0.1653], ["N", 0.8333, 0.6667, 0.1653], ["N", 0.8333, 0.1667, 0.1653], ["Ga", 0.0, 0.5, 0.2037], ["Ga", 0.1667, 0.8333, 0.2037], ["Ga", 0.0, 0.0, 0.2037], ["Ga", 0.1667, 0.3333, 0.2037], ["Ga", 0.3333, 0.6667, 0.2037], ["Ga", 0.3333, 0.1667, 0.2037], ["Ga", 0.5, 0.5, 0.2037], ["Ga", 0.6667, 0.8333, 0.2037], ["Ga", 0.5, 0.0, 0.2037], ["Ga", 0.6667, 0.3333, 0.2037], ["Ga", 0.8333, 0.6667, 0.2037], ["Ga", 0.8333, 0.1667, 0.2037], ["N", 0.1667, 0.6667, 0.2162], ["N", 0.3333, 1.0, 0.2162], ["N", 0.1667, 0.1667, 0.2162], ["N", 0.3333, 0.5, 0.2162], ["N", 0.5, 0.8333, 0.2162], ["N", 0.5, 0.3333, 0.2162], ["N", 0.6667, 0.6667, 0.2162], ["N", 0.8333, 1.0, 0.2162], ["N", 0.6667, 0.1667, 0.2162], ["N", 0.8333, 0.5, 0.2162], ["N", 0.0, 0.8333, 0.2162], ["N", 1.0, 0.3333, 0.2162], ["H", 0.3333, 1.0, 0.2362], ["H", 0.1667, 0.1667, 0.2362], ["H", 0.3333, 0.5, 0.2362], ["H", 0.5, 0.8333, 0.2362], ["H", 0.6667, 0.6667, 0.2362], ["H", 0.6667, 0.1667, 0.2362], ["H", 0.8333, 0.5, 0.2362], ["H", 0.0, 0.8333, 0.2362], ["H", 1.0, 0.3333, 0.2362], ["O", 0.8097, 0.1559, 0.5857], ["O", 0.2238, 0.165, 0.7316], ["O", 0.7254, 0.6053, 0.7019], ["O", 0.1795, 0.8497, 0.5889], ["O", 0.8616, 0.2256, 0.8526], ["O", 0.614, 0.1982, 0.8272], ["Sr", 0.8138, 0.4732, 0.6051], ["Sr", 0.9268, 0.4771, 0.9431], ["O", 0.9872, 0.4991, 0.7032], ["Sr", 0.1164, 0.7751, 0.6973], ["O", 0.8395, 0.6905, 0.5873], ["O", 0.3434, 0.1541, 0.9623], ["Sr", 0.0446, 0.8594, 0.9278], ["O", 0.7687, 0.912, 0.7748], ["O", 0.4974, 0.9973, 0.9646], ["O", 0.9205, 0.8936, 0.8544], ["O", 0.5634, 0.4817, 0.8057], ["Sr", 0.2962, 0.6998, 0.9367], ["O", 0.2432, 0.7026, 0.8424], ["Sr", 0.2874, 0.8331, 0.8816], ["Sr", 0.4182, 0.954, 0.8217], ["O", 0.3161, 0.5073, 0.7415], ["O", 0.9997, 0.3413, 0.6611], ["Al", 0.6766, 0.1594, 0.856], ["Sr", 0.7451, 0.7469, 0.8096], ["Sr", 0.7311, 0.0342, 0.7405], ["O", 0.833, 0.6373, 0.9617], ["Sr", 0.4996, 0.8348, 0.6796], ["O", 0.3909, 0.7315, 0.5874], ["O", 0.102, 0.103, 0.9078], ["Al", 0.1664, 0.3671, 0.6519], ["O", 0.5027, 0.6673, 0.9763], ["O", 0.2023, 0.8441, 0.9644], ["Sr", 0.7491, 0.4197, 0.7191], ["O", 0.9143, 0.2972, 0.9136], ["Sr", 0.909, 0.4402, 0.8784], ["O", 0.685, 0.8299, 0.5876], ["O", 0.2804, 0.7667, 0.7881], ["O", 0.2652, 0.3961, 0.6803], ["Sr", 0.1824, 0.6622, 0.613], ["Sr", 0.0437, 0.2683, 0.6004], ["Al", 0.2, 0.6267, 0.8107], ["O", 0.1193, 0.197, 0.6397], ["Sr", 0.3392, 0.3994, 0.7821], ["O", 0.649, 0.2028, 0.7525], ["Sr", 0.9933, 0.3084, 0.812], ["O", 0.0318, 0.8747, 0.7341], ["Al", 0.5838, 0.8406, 0.8831], ["O", 0.1037, 0.6578, 0.6568], ["O", 0.2467, 0.498, 0.8124], ["O", 0.2667, 0.9854, 0.8509], ["O", 0.3492, 0.3311, 0.8641], ["O", 0.9436, 0.9687, 0.9616], ["Sr", 0.4855, 0.546, 0.7023], ["Sr", 0.0255, 0.2053, 0.9413], ["O", 0.5932, 0.8062, 0.7198], ["Sr", 0.6288, 0.2258, 0.6583], ["Sr", 0.037, 0.7019, 0.7675], ["O", 0.0907, 0.6474, 0.9127], ["Sr", 0.1538, 0.0105, 0.6177], ["O", 0.3457, 0.8679, 0.7146], ["Sr", 0.9008, 0.0508, 0.6636], ["O", 0.1288, 0.2039, 0.8018], ["O", 0.3483, 0.9864, 0.9195], ["O", 0.654, 0.2546, 0.8823], ["O", 0.6111, 0.2737, 0.5854], ["Al", 0.8453, 0.8469, 0.5989], ["Sr", 0.6645, 0.124, 0.9237], ["Sr", 0.474, 0.6082, 0.6157], ["O", 0.0095, 0.4775, 0.5865], ["Sr", 0.7703, 0.6607, 0.659], ["O", 0.4509, 0.2368, 0.6317], ["O", 0.7977, 0.5601, 0.758], ["O", 0.9868, 0.0024, 0.5849], ["Sr", 0.1126, 0.3571, 0.716], ["O", 0.8297, 0.7478, 0.9047], ["O", 0.8844, 0.872, 0.632], ["Al", 0.0775, 0.0291, 0.7153], ["O", 0.3074, 0.1759, 0.5839], ["O", 0.8053, 0.5981, 0.8562], ["Sr", 0.313, 0.2104, 0.6725], ["O", 0.4189, 0.7219, 0.8963], ["O", 0.1467, 0.484, 0.9742], ["Sr", 0.9054, 0.0707, 0.8821], ["O", 0.8342, 0.2283, 0.9653], ["Sr", 0.7185, 0.7705, 0.9401], ["Sr", 0.0261, 0.0218, 0.7722], ["Sr", 0.3697, 0.5541, 0.8553], ["O", 0.6991, 0.9365, 0.9092], ["O", 0.0138, 0.5402, 0.8062], ["Sr", 0.3381, 0.1864, 0.8995], ["O", 0.5768, 0.9722, 0.8629], ["Sr", 0.0372, 0.7573, 0.8364], ["O", 0.5546, 0.6681, 0.6593], ["O", 0.9456, 0.08, 0.7163], ["Sr", 0.1597, 0.1143, 0.8419], ["O", 0.1054, 0.9904, 0.6831], ["O", 0.9894, 0.8307, 0.7979], ["Sr", 0.6062, 0.986, 0.6056], ["O", 0.6317, 0.7342, 0.8639], ["O", 0.5219, 0.2505, 0.6958], ["O", 0.2301, 0.4742, 0.6245], ["O", 0.8196, 0.4578, 0.6524], ["Al", 0.4675, 0.2864, 0.599], ["Sr", 0.4146, 0.1013, 0.7309], ["Sr", 0.3946, 0.7422, 0.7481], ["O", 0.6532, 0.0228, 0.6511], ["Al", 0.7961, 0.7386, 0.8713], ["O", 0.5131, 0.4584, 0.5876], ["Sr", 0.5762, 0.3852, 0.8477], ["Al", 0.979, 0.4889, 0.6681], ["Sr", 0.7753, 0.7498, 0.7379], ["Sr", 0.7027, 0.3768, 0.7881], ["Al", 0.3497, 0.004, 0.9531]]}, "structure_after_r2scan": {"lattice_angstrom": [[9.567, 5.524, 0.0], [-9.567, 5.524, 0.0], [0.0, 0.0, 51.01]], "sites_fractional": [["Ga", 0.0021, 0.4985, 0.552], ["Ga", 0.1644, 0.8322, 0.5543], ["Ga", 0.9975, 0.9983, 0.5496], ["Ga", 0.1697, 0.3351, 0.5421], ["Ga", 0.3397, 0.6767, 0.5538], ["Ga", 0.3292, 0.1644, 0.5492], ["Ga", 0.5029, 0.4937, 0.5525], ["Ga", 0.6683, 0.8302, 0.551], ["Ga", 0.4974, 0.9991, 0.5421], ["Ga", 0.6577, 0.3246, 0.5512], ["Ga", 0.8341, 0.6686, 0.5509], ["Ga", 0.8258, 0.1581, 0.5509], ["N", 0.169, 0.6668, 0.5391], ["N", 0.3289, 0.9971, 0.5372], ["N", 0.1635, 0.1646, 0.5361], ["N", 0.3384, 0.5051, 0.5393], ["N", 0.5044, 0.8346, 0.537], ["N", 0.497, 0.3298, 0.5367], ["N", 0.6634, 0.6618, 0.5379], ["N", 0.8306, 0.9967, 0.5367], ["N", 0.6656, 0.1666, 0.5363], ["N", 0.8304, 0.4957, 0.5395], ["N", 0.0019, 0.833, 0.5376], ["N", 0.9974, 0.329, 0.5377], ["Ga", 0.1672, 0.6674, 0.5008], ["Ga", 0.3299, 0.9988, 0.4988], ["Ga", 0.1657, 0.1641, 0.4981], ["Ga", 0.3376, 0.5041, 0.4995], ["Ga", 0.5011, 0.8314, 0.4987], ["Ga", 0.5003, 0.3337, 0.4993], ["Ga", 0.6667, 0.6659, 0.4999], ["Ga", 0.8327, 0.9992, 0.4993], ["Ga", 0.6684, 0.169, 0.4983], ["Ga", 0.8328, 0.4999, 0.5005], ["Ga", 0.0005, 0.8327, 0.4998], ["Ga", 0.9974, 0.3331, 0.4989], ["N", 0.0, 0.5, 0.4866], ["N", 0.1667, 0.8333, 0.4866], ["N", 0.0, 0.0, 0.4866], ["N", 0.1667, 0.3333, 0.4866], ["N", 0.3333, 0.6667, 0.4866], ["N", 0.3333, 0.1667, 0.4866], ["N", 0.5, 0.5, 0.4866], ["N", 0.6667, 0.8333, 0.4866], ["N", 0.5, 0.0, 0.4866], ["N", 0.6667, 0.3333, 0.4866], ["N", 0.8333, 0.6667, 0.4866], ["N", 0.8333, 0.1667, 0.4866], ["Ga", 0.0, 0.5, 0.4482], ["Ga", 0.1667, 0.8333, 0.4482], ["Ga", 0.0, 0.0, 0.4482], ["Ga", 0.1667, 0.3333, 0.4482], ["Ga", 0.3333, 0.6667, 0.4482], ["Ga", 0.3333, 0.1667, 0.4482], ["Ga", 0.5, 0.5, 0.4482], ["Ga", 0.6667, 0.8333, 0.4482], ["Ga", 0.5, 0.0, 0.4482], ["Ga", 0.6667, 0.3333, 0.4482], ["Ga", 0.8333, 0.6667, 0.4482], ["Ga", 0.8333, 0.1667, 0.4482], ["N", 0.1667, 0.6667, 0.4357], ["N", 0.3333, 1.0, 0.4357], ["N", 0.1667, 0.1667, 0.4357], ["N", 0.3333, 0.5, 0.4357], ["N", 0.5, 0.8333, 0.4357], ["N", 0.5, 0.3333, 0.4357], ["N", 0.6667, 0.6667, 0.4357], ["N", 0.8333, 1.0, 0.4357], ["N", 0.6667, 0.1667, 0.4357], ["N", 0.8333, 0.5, 0.4357], ["N", 0.0, 0.8333, 0.4357], ["N", 1.0, 0.3333, 0.4357], ["Ga", 0.1667, 0.6667, 0.3973], ["Ga", 0.3333, 1.0, 0.3973], ["Ga", 0.1667, 0.1667, 0.3973], ["Ga", 0.3333, 0.5, 0.3973], ["Ga", 0.5, 0.8333, 0.3973], ["Ga", 0.5, 0.3333, 0.3973], ["Ga", 0.6667, 0.6667, 0.3973], ["Ga", 0.8333, 1.0, 0.3973], ["Ga", 0.6667, 0.1667, 0.3973], ["Ga", 0.8333, 0.5, 0.3973], ["Ga", 0.0, 0.8333, 0.3973], ["Ga", 1.0, 0.3333, 0.3973], ["N", 0.0, 0.5, 0.3848], ["N", 0.1667, 0.8333, 0.3848], ["N", 0.0, 0.0, 0.3848], ["N", 0.1667, 0.3333, 0.3848], ["N", 0.3333, 0.6667, 0.3848], ["N", 0.3333, 0.1667, 0.3848], ["N", 0.5, 0.5, 0.3848], ["N", 0.6667, 0.8333, 0.3848], ["N", 0.5, 0.0, 0.3848], ["N", 0.6667, 0.3333, 0.3848], ["N", 0.8333, 0.6667, 0.3848], ["N", 0.8333, 0.1667, 0.3848], ["Ga", 0.0, 0.5, 0.3464], ["Ga", 0.1667, 0.8333, 0.3464], ["Ga", 0.0, 0.0, 0.3464], ["Ga", 0.1667, 0.3333, 0.3464], ["Ga", 0.3333, 0.6667, 0.3464], ["Ga", 0.3333, 0.1667, 0.3464], ["Ga", 0.5, 0.5, 0.3464], ["Ga", 0.6667, 0.8333, 0.3464], ["Ga", 0.5, 0.0, 0.3464], ["Ga", 0.6667, 0.3333, 0.3464], ["Ga", 0.8333, 0.6667, 0.3464], ["Ga", 0.8333, 0.1667, 0.3464], ["N", 0.1667, 0.6667, 0.3338], ["N", 0.3333, 1.0, 0.3338], ["N", 0.1667, 0.1667, 0.3338], ["N", 0.3333, 0.5, 0.3338], ["N", 0.5, 0.8333, 0.3338], ["N", 0.5, 0.3333, 0.3338], ["N", 0.6667, 0.6667, 0.3338], ["N", 0.8333, 1.0, 0.3338], ["N", 0.6667, 0.1667, 0.3338], ["N", 0.8333, 0.5, 0.3338], ["N", 0.0, 0.8333, 0.3338], ["N", 1.0, 0.3333, 0.3338], ["H", 0.3333, 1.0, 0.3138], ["H", 0.1667, 0.1667, 0.3138], ["H", 0.3333, 0.5, 0.3138], ["H", 0.5, 0.8333, 0.3138], ["H", 0.6667, 0.6667, 0.3138], ["H", 0.6667, 0.1667, 0.3138], ["H", 0.8333, 0.5, 0.3138], ["H", 0.0, 0.8333, 0.3138], ["H", 1.0, 0.3333, 0.3138], ["Ga", 0.0131, 0.4849, 0.9989], ["Ga", 0.1715, 0.836, 0.999], ["Ga", 0.9902, 0.9953, 0.9958], ["Ga", 0.1714, 0.3469, 0.0025], ["Ga", 0.3362, 0.6512, 0.9993], ["Ga", 0.3383, 0.1725, 0.9978], ["Ga", 0.5122, 0.5217, 0.0005], ["Ga", 0.6491, 0.8186, 0.0023], ["Ga", 0.4979, 0.9985, 0.0001], ["Ga", 0.6808, 0.3351, 0.0019], ["Ga", 0.8403, 0.6647, 0.9984], ["Ga", 0.8274, 0.1764, 0.9999], ["N", 0.1706, 0.6659, 0.0111], ["N", 0.3345, 0.0056, 0.0126], ["N", 0.166, 0.1697, 0.0092], ["N", 0.3412, 0.4967, 0.0153], ["N", 0.4909, 0.831, 0.0134], ["N", 0.511, 0.3448, 0.0093], ["N", 0.681, 0.6719, 0.0144], ["N", 0.8217, 0.9989, 0.0101], ["N", 0.6593, 0.163, 0.0141], ["N", 0.8477, 0.5001, 0.0118], ["N", 0.0037, 0.8364, 0.011], ["N", 0.9993, 0.3234, 0.0153], ["Ga", 0.1672, 0.6671, 0.0499], ["Ga", 0.3333, 0.0004, 0.0504], ["Ga", 0.166, 0.1662, 0.0494], ["Ga", 0.3342, 0.5001, 0.0525], ["Ga", 0.4983, 0.8333, 0.0512], ["Ga", 0.5009, 0.3349, 0.0499], ["Ga", 0.669, 0.6672, 0.0518], ["Ga", 0.8323, 0.0005, 0.0496], ["Ga", 0.6655, 0.1654, 0.0517], ["Ga", 0.8363, 0.5013, 0.0505], ["Ga", 0.0005, 0.834, 0.0496], ["Ga", 0.9995, 0.3326, 0.0523], ["N", 0.0, 0.5, 0.0635], ["N", 0.1667, 0.8333, 0.0635], ["N", 0.0, 0.0, 0.0635], ["N", 0.1667, 0.3333, 0.0635], ["N", 0.3333, 0.6667, 0.0635], ["N", 0.3333, 0.1667, 0.0635], ["N", 0.5, 0.5, 0.0635], ["N", 0.6667, 0.8333, 0.0635], ["N", 0.5, 0.0, 0.0635], ["N", 0.6667, 0.3333, 0.0635], ["N", 0.8333, 0.6667, 0.0635], ["N", 0.8333, 0.1667, 0.0635], ["Ga", 0.0, 0.5, 0.1018], ["Ga", 0.1667, 0.8333, 0.1018], ["Ga", 0.0, 0.0, 0.1018], ["Ga", 0.1667, 0.3333, 0.1018], ["Ga", 0.3333, 0.6667, 0.1018], ["Ga", 0.3333, 0.1667, 0.1018], ["Ga", 0.5, 0.5, 0.1018], ["Ga", 0.6667, 0.8333, 0.1018], ["Ga", 0.5, 0.0, 0.1018], ["Ga", 0.6667, 0.3333, 0.1018], ["Ga", 0.8333, 0.6667, 0.1018], ["Ga", 0.8333, 0.1667, 0.1018], ["N", 0.1667, 0.6667, 0.1144], ["N", 0.3333, 1.0, 0.1144], ["N", 0.1667, 0.1667, 0.1144], ["N", 0.3333, 0.5, 0.1144], ["N", 0.5, 0.8333, 0.1144], ["N", 0.5, 0.3333, 0.1144], ["N", 0.6667, 0.6667, 0.1144], ["N", 0.8333, 1.0, 0.1144], ["N", 0.6667, 0.1667, 0.1144], ["N", 0.8333, 0.5, 0.1144], ["N", 0.0, 0.8333, 0.1144], ["N", 1.0, 0.3333, 0.1144], ["Ga", 0.1667, 0.6667, 0.1527], ["Ga", 0.3333, 1.0, 0.1527], ["Ga", 0.1667, 0.1667, 0.1527], ["Ga", 0.3333, 0.5, 0.1527], ["Ga", 0.5, 0.8333, 0.1527], ["Ga", 0.5, 0.3333, 0.1527], ["Ga", 0.6667, 0.6667, 0.1527], ["Ga", 0.8333, 1.0, 0.1527], ["Ga", 0.6667, 0.1667, 0.1527], ["Ga", 0.8333, 0.5, 0.1527], ["Ga", 0.0, 0.8333, 0.1527], ["Ga", 1.0, 0.3333, 0.1527], ["N", 0.0, 0.5, 0.1653], ["N", 0.1667, 0.8333, 0.1653], ["N", 0.0, 0.0, 0.1653], ["N", 0.1667, 0.3333, 0.1653], ["N", 0.3333, 0.6667, 0.1653], ["N", 0.3333, 0.1667, 0.1653], ["N", 0.5, 0.5, 0.1653], ["N", 0.6667, 0.8333, 0.1653], ["N", 0.5, 0.0, 0.1653], ["N", 0.6667, 0.3333, 0.1653], ["N", 0.8333, 0.6667, 0.1653], ["N", 0.8333, 0.1667, 0.1653], ["Ga", 0.0, 0.5, 0.2037], ["Ga", 0.1667, 0.8333, 0.2037], ["Ga", 0.0, 0.0, 0.2037], ["Ga", 0.1667, 0.3333, 0.2037], ["Ga", 0.3333, 0.6667, 0.2037], ["Ga", 0.3333, 0.1667, 0.2037], ["Ga", 0.5, 0.5, 0.2037], ["Ga", 0.6667, 0.8333, 0.2037], ["Ga", 0.5, 0.0, 0.2037], ["Ga", 0.6667, 0.3333, 0.2037], ["Ga", 0.8333, 0.6667, 0.2037], ["Ga", 0.8333, 0.1667, 0.2037], ["N", 0.1667, 0.6667, 0.2162], ["N", 0.3333, 1.0, 0.2162], ["N", 0.1667, 0.1667, 0.2162], ["N", 0.3333, 0.5, 0.2162], ["N", 0.5, 0.8333, 0.2162], ["N", 0.5, 0.3333, 0.2162], ["N", 0.6667, 0.6667, 0.2162], ["N", 0.8333, 1.0, 0.2162], ["N", 0.6667, 0.1667, 0.2162], ["N", 0.8333, 0.5, 0.2162], ["N", 0.0, 0.8333, 0.2162], ["N", 1.0, 0.3333, 0.2162], ["H", 0.3333, 1.0, 0.2362], ["H", 0.1667, 0.1667, 0.2362], ["H", 0.3333, 0.5, 0.2362], ["H", 0.5, 0.8333, 0.2362], ["H", 0.6667, 0.6667, 0.2362], ["H", 0.6667, 0.1667, 0.2362], ["H", 0.8333, 0.5, 0.2362], ["H", 0.0, 0.8333, 0.2362], ["H", 1.0, 0.3333, 0.2362], ["O", 0.7995, 0.1494, 0.5855], ["O", 0.2164, 0.1507, 0.7249], ["O", 0.6997, 0.5819, 0.706], ["O", 0.1773, 0.8457, 0.5891], ["O", 0.8839, 0.2367, 0.8546], ["O", 0.6449, 0.2199, 0.8292], ["Sr", 0.8161, 0.4866, 0.608], ["Sr", 0.8973, 0.5117, 0.9354], ["O", 0.9766, 0.4753, 0.7021], ["Sr", 0.0973, 0.7527, 0.6995], ["O", 0.8387, 0.691, 0.5865], ["O", 0.3584, 0.1657, 0.9621], ["Sr", 0.0682, 0.895, 0.925], ["O", 0.7638, 0.9059, 0.7794], ["O", 0.504, 0.0024, 0.9639], ["O", 0.9696, 0.9131, 0.863], ["O", 0.5767, 0.4881, 0.8077], ["Sr", 0.2936, 0.7048, 0.9349], ["O", 0.1966, 0.655, 0.8507], ["Sr", 0.3267, 0.8698, 0.8774], ["Sr", 0.4638, 0.9987, 0.8116], ["O", 0.3072, 0.4908, 0.7456], ["O", 0.9918, 0.3409, 0.6546], ["Al", 0.7009, 0.177, 0.8582], ["Sr", 0.7367, 0.7422, 0.8146], ["Sr", 0.7193, 0.0186, 0.7447], ["O", 0.8103, 0.6305, 0.9639], ["Sr", 0.499, 0.8427, 0.6835], ["O", 0.3907, 0.7286, 0.5875], ["O", 0.1287, 0.1439, 0.9121], ["Al", 0.1651, 0.3638, 0.6523], ["O", 0.5112, 0.6673, 0.9758], ["O", 0.2073, 0.8554, 0.9633], ["Sr", 0.7371, 0.3989, 0.7171], ["O", 0.9309, 0.3167, 0.9149], ["Sr", 0.9676, 0.4779, 0.8748], ["O", 0.6834, 0.8272, 0.587], ["O", 0.2845, 0.7625, 0.7953], ["O", 0.2542, 0.3888, 0.6816], ["Sr", 0.1843, 0.6605, 0.6143], ["Sr", 0.0247, 0.2708, 0.6042], ["Al", 0.1967, 0.6159, 0.8164], ["O", 0.1161, 0.1912, 0.6411], ["Sr", 0.3468, 0.3999, 0.7865], ["O", 0.5993, 0.1524, 0.7619], ["Sr", 0.001, 0.299, 0.8134], ["O", 0.016, 0.8641, 0.7364], ["Al", 0.6092, 0.859, 0.8845], ["O", 0.0917, 0.6519, 0.6569], ["O", 0.2587, 0.4978, 0.8174], ["O", 0.2929, 0.9877, 0.8412], ["O", 0.3796, 0.3483, 0.8698], ["O", 0.9521, 0.9838, 0.9611], ["Sr", 0.4734, 0.5497, 0.7041], ["Sr", 0.0371, 0.2379, 0.9438], ["O", 0.5813, 0.7947, 0.7243], ["Sr", 0.6194, 0.2195, 0.6566], ["Sr", 0.0383, 0.6853, 0.7692], ["O", 0.0993, 0.6688, 0.9121], ["Sr", 0.1523, 0.0126, 0.618], ["O", 0.3184, 0.8368, 0.719], ["Sr", 0.8925, 0.0434, 0.6637], ["O", 0.1415, 0.1933, 0.805], ["O", 0.3536, 0.0082, 0.9182], ["O", 0.6773, 0.2722, 0.8843], ["O", 0.6161, 0.2884, 0.5866], ["Al", 0.8426, 0.8447, 0.5988], ["Sr", 0.6809, 0.1434, 0.9231], ["Sr", 0.4793, 0.6115, 0.6187], ["O", 0.005, 0.4793, 0.5872], ["Sr", 0.7799, 0.6775, 0.665], ["O", 0.4418, 0.2409, 0.6326], ["O", 0.812, 0.532, 0.7559], ["O", 0.9844, 0.0012, 0.585], ["Sr", 0.1092, 0.3406, 0.7187], ["O", 0.8382, 0.7329, 0.9087], ["O", 0.8731, 0.865, 0.6317], ["Al", 0.0523, 0.009, 0.7157], ["O", 0.3108, 0.1715, 0.584], ["O", 0.83, 0.6165, 0.8574], ["Sr", 0.2958, 0.1923, 0.6766], ["O", 0.4401, 0.7406, 0.8967], ["O", 0.1685, 0.4787, 0.9745], ["Sr", 0.933, 0.0966, 0.8843], ["O", 0.835, 0.2902, 0.9713], ["Sr", 0.7264, 0.781, 0.9413], ["Sr", 0.016, 0.006, 0.7754], ["Sr", 0.3808, 0.5601, 0.8594], ["O", 0.7236, 0.9562, 0.9105], ["O", 0.0169, 0.5246, 0.8066], ["Sr", 0.3677, 0.24, 0.9106], ["O", 0.5981, 0.9892, 0.8648], ["Sr", 0.0565, 0.776, 0.8353], ["O", 0.5587, 0.681, 0.6629], ["O", 0.9317, 0.0734, 0.7187], ["Sr", 0.2014, 0.134, 0.8462], ["O", 0.0589, 0.9562, 0.6832], ["O", 0.9592, 0.7995, 0.7972], ["Sr", 0.6003, 0.9746, 0.6062], ["O", 0.6666, 0.7577, 0.8662], ["O", 0.5108, 0.2023, 0.6961], ["O", 0.2372, 0.4741, 0.6253], ["O", 0.8069, 0.4587, 0.6551], ["Al", 0.465, 0.2904, 0.5999], ["Sr", 0.3928, 0.0749, 0.7331], ["Sr", 0.3824, 0.7263, 0.7524], ["O", 0.6452, 0.0159, 0.6511], ["Al", 0.8259, 0.752, 0.8751], ["O", 0.5038, 0.4599, 0.5879], ["Sr", 0.6049, 0.4013, 0.8513], ["Al", 0.9699, 0.4799, 0.6673], ["Sr", 0.7622, 0.718, 0.7442], ["Sr", 0.7073, 0.3732, 0.7895], ["Al", 0.3587, 0.0123, 0.9522]]}, "definitions": "The barrier for holes is the channel's valence edge less the insulator's, and that for electrons is the insulator's conduction edge less the channel's. By our own rule, the glass's valence edge passes over one filled level for every 20 anions, which in oxides usually puts it 0.2 to 0.7 eV under the highest, and with nitrogen can put it further. Its conduction edge passes over up to as many empty levels that are spread over fewer than ten atoms.", "run_times": ["r²SCAN and HSE06 on the channel's crystal (4 atoms): 11 s on 16 vCPUs (Intel Xeon).", "melt, quench and vibrations of the glass with PET-MAD, 6 runs (105 atoms): 1,555 to 2,218 s each on 4 vCPUs (AMD EPYC).", "r²SCAN relaxation of the glass in the DFT code, 6 runs (105 atoms): 125 to 516 s each on 16 vCPUs (AMD EPYC, Intel Xeon).", "levels of the glass in the DFT code, once with HSE06 and twice with dielectric-dependent PBE0, 6 runs (105 atoms): 268 to 539 s each on 16 vCPUs (AMD EPYC, Intel Xeon).", "melt and quench of the insulator on the channel with PET-MAD, 10 runs (282 atoms): 695 to 1,873 s each on 16 vCPUs (AMD EPYC, Intel Xeon).", "r²SCAN relaxation of the stack in the DFT code, 10 runs (372 atoms): 544 to 1,100 s each on 16 vCPUs (AMD EPYC, Intel Xeon)."]}